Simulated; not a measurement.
{"formula": "Li4Mo5O17", "space_group": "P-1", "property": "refractive index and optical absorption", "method": {"name": "r²SCAN by independent particles, moved to HSE06's gap, without excitons, local fields, phonons or spin–orbit coupling", "program": "dft", "known_error": "In our tests on 54 crystals with direct gaps over 1.2 eV, it missed the refractive index measured below the gap by 3% on average, while Abbe numbers were about a quarter too high, and absorption near the edge was often only half the measured."}, "notes": ["The onsets share the error of HSE06's gap. In our tests on 35 oxides of early transition metals to which it gave over 4 eV, HSE06's gap was always wider than the measured one, mostly an edge of absorption, by 1.0 eV on average.", "Coordinates of k are in the reciprocal axes of the conventional cell.", "The remaining notes are on the crystal's structure and ground state.", "In a wide-gap oxide of Ti, V, Nb, Ta, Mo or W, the gap in r²SCAN is typically 0 to 15% below the measured edge of absorption, by our tests."], "structure": {"cell": {"a": 6.814, "b": 9.474, "c": 10.816, "alpha": 73.41, "beta": 88.6, "gamma": 68.86}, "sites": [["Li", "2i", 0.0252, 0.2274, 0.0475], ["Li", "2i", 0.1932, 0.5969, 0.3121], ["Li", "2i", 0.1996, 0.717, 0.5663], ["Li", "2i", 0.2526, 0.0548, 0.3575], ["Mo", "2i", 0.1491, 0.0591, 0.6638], ["Mo", "2i", 0.2569, 0.4593, 0.8519], ["Mo", "2i", 0.3593, 0.8804, 0.0255], ["Mo", "2i", 0.3878, 0.3053, 0.6093], ["Mo", "2i", 0.4764, 0.2917, 0.2035], ["O", "2i", 0.0425, 0.4139, 0.9029], ["O", "2i", 0.055, -0.0021, 0.2727], ["O", "2i", 0.0871, 0.1185, 0.4959], ["O", "2i", 0.099, 0.2455, 0.6928], ["O", "2i", 0.1368, 0.8402, 0.0619], ["O", "2i", 0.2086, 0.6496, 0.8656], ["O", "2i", 0.2322, 0.4991, 0.6735], ["O", "2i", 0.247, 0.4004, 0.4606], ["O", "2i", 0.2516, 0.2519, 0.2371], ["O", "2i", 0.3082, 0.0715, 0.0352], ["O", "2i", 0.3408, 0.918, 0.8429], ["O", "2i", 0.3418, 0.8282, 0.6508], ["O", "2i", 0.3679, 0.6745, 0.4149], ["O", "2i", 0.4173, 0.4865, 0.2079], ["O", "2i", 0.4462, 0.3367, 0.0119], ["O", "2i", 0.4557, 0.097, 0.6265], ["O", "2i", 0.458, 0.246, 0.8229]], "relaxed_in": "r²SCAN", "starting_structure": "a calculated one from the Materials Project"}, "values": {"refractive_index_at_long_wavelengths": 2.14, "electronic_permittivity": 4.56, "refractive_index_at_589_nm": 2.2, "refractive_index_at_589_nm_by_polarisation": {"at 45° from a": 2.1, "at 31° from c": 2.2, "at 18° from b": 2.3}, "birefringence_at_long_wavelengths": 0.178, "birefringence_at_589_nm": 0.195, "abbe_number": 23, "onset_of_direct_absorption_at_1_per_μm_eV": 4.57, "onset_above_band_gap_eV": 0.05, "onset_of_direct_absorption_at_10_per_μm_eV": 4.9, "direct_absorption_at_589_nm_per_μm": 0, "efficiency_of_an_ideal_solar_cell_0.5_μm_thick_by_direct_absorption_percent": 0.0}, "ground_state": {"method": "r²SCAN", "program": "dft", "energy_above_hull_meV_per_atom": 2, "magnetic_order": "none"}, "notes_on_the_results": {"notes": ["Every transition is moved up by 1.04 eV, which makes the least direct gap 4.51 eV, as in HSE06. That is also its band gap.", "The transition across r²SCAN's least direct gap, at the zone-boundary point k = (0.5, 0.5, 0.5), is forbidden or nearly so: its Kane energy 2|p|²/m is under 0.01 eV. The first transition at that point whose mean Kane energy is 1 eV or more lies 0.66 eV higher.", "The polarisations' onsets lie close together: their spread, from where one reaches 1 per μm to where all do, is 0.06 eV.", "Up to 12 eV, the mean ε₂, smoothed by 0.1 eV, has peaks of 8.1 at 6.3 eV and 6.0 at 9.7 eV."]}, "run_times": {"this_property": ["HSE06 single point with band energies (52 atoms, 12 k-points, bands at 6 k-points): 34 s on 32 vCPUs (AMD EPYC).", "r²SCAN single point with independent-particle optics (52 atoms, 36 k-points, 374 bands, k·p interpolation between the k-points): 82 s on 16 vCPUs (AMD EPYC).", "r²SCAN single point with independent-particle optics (52 atoms, 36 k-points, 1 k-point for the optics, 127 empty bands): 37 s on 16 vCPUs (AMD EPYC).", "Together these used 50 vCPU-minutes."]}}